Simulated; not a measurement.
{"formula": "LaMgAu4Sn2", "space_group": "R-3m", "property": "plasma frequency and Fermi velocity", "method": {"name": "r²SCAN", "program": "The DFT code and BoltzTraP2 26.3.1", "known_error": "In our tests on 28 metals, its plasma frequencies missed the measured ones by 13% in the median and were mostly too high, most of all in the magnets Fe and FeSn, at 1.7 and 2.6 times the measured."}, "notes": ["BoltzTraP2 interpolated the bands from 1008 irreducible k-points. The sums over the Fermi surface are at 300 K, without spin–orbit coupling. The plasma frequency is Drude's, unscreened. All electrons are taken to have one mean free path λ, which isn't calculated. Correlations that make electrons heavier are left out."], "values": {"plasma_frequency_eV": 4.27, "rms_fermi_velocity_1e5_m_per_s": 6.96, "resistivity_times_mean_free_path_1e-16_ohm_m2": 20.2, "lowest_plasma_frequency_eV": 3.59, "highest_plasma_frequency_eV": 4.57, "resistivity_times_mean_free_path_along_best_axis_1e-16_ohm_m2": 17.9, "resistivity_times_mean_free_path_along_worst_axis_1e-16_ohm_m2": 27.0}, "structure": {"cell": {"a": 4.742, "c": 26.677}, "sites": [["La", "3a", 0, 0, 0], ["Mg", "3b", 0, 0, 0.5], ["Au", "6c", 0, 0, 0.142], ["Au", "6c", 0, 0, 0.3951], ["Sn", "6c", 0, 0, 0.2483]], "relaxed_in": "r²SCAN", "starting_structure": "a calculated one from the Alexandria database"}, "ground_state": {"method": "r²SCAN", "program": "dft", "energy_above_hull_meV_per_atom": 44, "magnetic_order": "none"}, "notes_on_the_results": {"notes": ["The plasma frequency is 4.57 eV in the ab plane and 3.59 along c, with a root mean square of 4.27. On their own k-mesh, these sums have 0.31 states per eV and atom at the Fermi level.", "The resistivity times λ is 17.9 × 10⁻¹⁶ Ω m² in the ab plane and 27.0 along c, with a harmonic mean of 20.2."]}, "run_times": {"this_property": ["r²SCAN single point with band energies (8 atoms, 338 k-points, bands at 58 k-points): 25 s on 4 vCPUs (AMD EPYC).", "r²SCAN single point with band energies, 6 runs (8 atoms, 338 k-points): from 9 s (bands at 144 k-points) to 20 s (bands at 1,008 k-points) on 16 vCPUs (AMD EPYC), summing to 95 s.", "BoltzTraP2, band interpolation and Boltzmann transport, 4 runs (8 atoms, 7 bands): from 10 s (58 irreducible k-points) to 16 s (1,008 irreducible k-points) on 4 vCPUs (Intel Xeon), summing to 53 s.", "Together these used 31 vCPU-minutes."]}}